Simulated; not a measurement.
{"material": "amorphous As₅₀S₅₀", "family": "infrared chalcogenide glasses", "design": {"base": "S", "second": "As", "second_percent": 50, "third": null, "third_percent": 0, "fourth": null, "fourth_percent": 0}, "nominal_atomic_percent": {"As": 50.0, "S": 50.0}, "method": "One cell of this glass, which learned potentials quenched from the melt and DFT then relaxed. One cell's values scatter about the glass's. The melts were cooled under a load, which was chosen to bring six trial glasses near their measured densities. So fast a quench leaves more disorder than a real glass has, and the composition may really crystallise or unmix. VASP then calculated the cells in r²SCAN+rVV10 at one k-point, without spin. A cell counts as relaxed if no force is over 0.15 eV/Å. A learned potential proposes how the ions follow a strain or a field, and directions in which it slides are pinned. That can leave one cell's modulus a fifth too high. The moduli are Voigt's averages, an upper bound. Neighbours are counted within 0.4 Å of the sum of their covalent radii but not across four-membered rings, and their means are over the atoms. The mean bond length averages each kind of bond's median. The formation energy is from the elements' crystals and molecules, whose runs had their own cutoff and k-meshes, with no correction. The electrons' responses are plain r²SCAN's. The spectrum is of independent electrons on a finer mesh, with the empty bands raised by HSE06's shift. Tauc's line is fitted where α is 100,000 to 400,000 per cm. The index is at 1550 nm, from that spectrum alone. The index leaves out the defects' absorption, below the Tauc gap or under 0.25 eV in r²SCAN. A nearly gapless cell's index can be a fifth from the others'.", "check_against_measurements": {"summary": "Against measurements on chalcogenide films and glasses, this method's mean error, and its root-mean-square error in a change, were: density 3% low and 4% (32 cases, and 1 with no value); Young's modulus 14% low and 20% (32 cases); index 7% high and 11% (18 cases); dielectric constant κ 4% high and 24% (8 cases, and 2 with no value); Tauc gap 22% low and 29% (27 cases). Over amorphous materials of all sorts, they were 1% high and 2% for 50 bond lengths, and 1% high and 13% for 53 coordination numbers. Between like materials the Tauc gap did no better than predicting no change. There were too few cases to judge dielectric constant κ. No formation energy or thermal conductivity was compared.", "properties": {"density": {"bar": "met", "least_change_taken_as_resolved": "10%"}, "Young's modulus": {"bar": "missed, with an error in a change of 20%, against a bar of 13% and 44% for predicting no change", "least_change_taken_as_resolved": "22%"}, "refractive index": {"bar": "missed, with an error in a change of 11%, against a bar of 3.5% and 22% for predicting no change", "least_change_taken_as_resolved": "13%"}, "mean bond length": {"bar": "missed, with an error in a change of 2.7% among films, against a bar of 2% and 22% for predicting no change", "least_change_taken_as_resolved": "4%"}, "mean coordination number": {"bar": "missed, with an error in a change of 13% (15% among films), against a bar of 10% and 69% for predicting no change", "least_change_taken_as_resolved": "17%"}}, "failed": {"Tauc gap, between like materials": "an error in a change of 29%, against a bar of 9% and 24% for predicting no change"}}, "atoms_in_the_cell": {"As": 50, "S": 50}, "density_g_per_cm3": 3.404, "youngs_modulus_gpa": 17.79, "mean_coordination": 2.5, "mean_bond_length_angstrom": 2.322, "formation_energy_ev_per_atom": -0.053, "bulk_modulus_gpa": 15.567, "shear_modulus_gpa": 6.792, "failures": [], "structure_from_the_learned_potential": {"cubic_cell_side_angstrom": 13.745, "positions_angstrom": {"As": [[7.692, 0.82, 5.911], [4.085, 0.542, 4.827], [3.725, 3.45, 0.166], [9.287, 6.992, 8.598], [12.719, 6.683, 1.341], [5.529, 1.936, 6.353], [13.075, 12.586, 10.823], [12.717, 10.289, 5.148], [4.816, 10.98, 1.77], [12.485, 1.754, 5.895], [8.101, 1.204, 3.452], [7.776, 11.998, 6.27], [4.737, 7.016, 7.953], [7.647, 8.811, 0.579], [1.5, 1.612, 12.207], [12.963, 4.817, 4.293], [2.786, 11.944, 9.152], [5.421, 4.757, 8.785], [4.061, 3.458, 2.671], [5.716, 0.214, 13.297], [6.596, 7.111, 5.274], [1.312, 13.428, 0.028], [6.242, 11.334, 11.435], [1.715, 11.63, 3.032], [1.737, 2.81, 3.082], [6.793, 2.029, 11.969], [7.117, 7.718, 11.322], [5.254, 0.721, 8.506], [11.691, 8.152, 4.279], [0.702, 11.687, 7.744], [12.502, 6.556, 8.555], [9.095, 1.07, 11.918], [3.214, 10.923, 4.996], [8.469, 11.365, 3.978], [3.088, 5.821, 11.675], [12.444, 8.377, 12.564], [8.894, 6.317, 2.789], [13.654, 2.572, 9.392], [12.356, 0.809, 8.198], [9.06, 4.025, 0.041], [0.632, 9.349, 6.799], [12.219, 11.609, 0.328], [11.649, 6.143, 11.781], [9.049, 10.751, 9.392], [3.498, 2.202, 9.593], [9.923, 1.0, 8.765], [2.247, 8.626, 9.862], [10.693, 12.33, 3.375], [2.184, 2.077, 5.425], [9.697, 5.777, 5.129]], "S": [[2.668, 10.375, 1.418], [7.466, 12.364, 9.795], [9.991, 1.947, 0.017], [10.299, 0.777, 3.556], [7.756, 5.308, 6.09], [7.262, 12.936, 2.943], [7.666, 9.118, 8.845], [13.19, 10.807, 9.418], [1.013, 11.82, 12.207], [8.478, 6.119, 10.542], [7.243, 6.767, 13.507], [1.633, 1.16, 8.827], [9.929, 7.974, 5.703], [12.955, 13.722, 0.792], [9.112, 2.198, 6.95], [4.583, 6.24, 5.806], [3.881, 9.967, 9.054], [6.636, 6.456, 3.11], [10.146, 11.918, 1.223], [11.276, 11.862, 11.988], [1.306, 4.986, 3.448], [4.582, 13.006, 11.578], [8.447, 9.416, 12.23], [5.006, 10.102, 3.918], [12.161, 5.012, 13.674], [3.742, 5.691, 0.109], [9.703, 11.574, 7.279], [4.74, 1.315, 2.796], [3.474, 3.835, 8.057], [11.188, 8.262, 0.725], [9.281, 4.146, 2.304], [0.499, 7.677, 0.003], [0.576, 0.505, 5.284], [9.83, 2.592, 10.342], [10.831, 5.09, 8.379], [13.446, 3.773, 6.281], [3.46, 8.044, 11.69], [7.236, 12.272, 13.261], [1.465, 3.264, 13.724], [2.569, 6.821, 8.514], [5.379, 9.186, 0.53], [13.244, 6.843, 5.246], [0.063, 10.095, 3.192], [13.134, 1.958, 11.539], [11.089, 8.202, 9.334], [6.896, 3.261, 0.099], [13.524, 5.956, 10.538], [5.162, 5.057, 10.999], [2.373, 8.909, 5.484], [4.076, 12.806, 7.522]]}}, "structure_relaxed_by_dft": {"cubic_cell_side_angstrom": 13.768, "positions_angstrom": {"As": [[7.694, 0.872, 5.952], [4.163, 0.502, 4.788], [3.776, 3.462, 0.156], [9.442, 6.899, 8.585], [13.125, 7.44, 1.093], [5.516, 1.969, 6.353], [13.277, 12.524, 10.923], [12.588, 10.19, 5.185], [4.688, 10.996, 1.814], [12.62, 1.501, 5.909], [8.002, 1.278, 3.486], [7.836, 12.084, 6.34], [4.732, 7.061, 7.964], [7.616, 8.87, 0.612], [1.513, 1.562, 12.227], [12.892, 4.64, 4.336], [2.663, 11.996, 9.112], [5.428, 4.803, 8.834], [3.971, 3.441, 2.681], [5.648, 0.233, 13.167], [6.486, 7.001, 5.198], [1.367, 13.487, 0.133], [6.329, 11.364, 11.384], [1.648, 11.703, 3.061], [1.678, 2.651, 3.034], [6.867, 2.051, 11.938], [7.303, 7.821, 11.296], [5.246, 0.738, 8.517], [11.693, 8.032, 4.257], [0.578, 11.595, 7.717], [12.682, 6.285, 8.604], [9.193, 1.041, 11.922], [3.065, 10.95, 5.089], [8.477, 11.488, 4.019], [3.261, 5.897, 11.72], [11.647, 8.304, 12.281], [8.741, 6.313, 2.716], [13.622, 2.516, 9.428], [12.376, 0.695, 8.259], [9.05, 3.965, 0.011], [0.526, 9.231, 6.795], [12.279, 11.661, 0.405], [11.719, 5.743, 12.053], [9.212, 10.839, 9.399], [3.488, 2.196, 9.68], [9.934, 1.012, 8.758], [2.339, 8.693, 9.985], [10.685, 12.491, 3.436], [2.257, 2.033, 5.392], [9.607, 5.754, 5.046]], "S": [[2.568, 10.304, 1.537], [7.595, 12.433, 9.791], [10.095, 1.935, 13.745], [10.212, 0.931, 3.5], [7.708, 5.259, 6.061], [7.221, 13.009, 2.964], [7.903, 9.168, 8.862], [13.248, 10.715, 9.536], [1.091, 11.775, 12.44], [8.849, 6.302, 10.727], [7.248, 6.857, 13.49], [1.631, 1.182, 8.843], [9.849, 7.964, 5.589], [13.033, 13.763, 0.931], [9.135, 2.248, 6.99], [4.481, 6.196, 5.865], [3.87, 10.067, 9.047], [6.481, 6.243, 3.067], [10.188, 12.008, 1.285], [11.394, 11.968, 12.067], [1.176, 4.826, 3.412], [4.606, 12.965, 11.446], [8.465, 9.567, 12.322], [4.924, 10.284, 4.048], [12.681, 5.349, 0.261], [3.801, 5.718, 0.155], [9.815, 11.696, 7.241], [4.763, 1.315, 2.767], [3.423, 3.924, 8.253], [11.052, 8.33, 0.722], [9.308, 4.178, 2.256], [0.056, 8.427, 12.966], [0.787, 0.315, 5.445], [9.938, 2.587, 10.353], [10.874, 4.986, 8.34], [13.455, 3.56, 6.3], [3.706, 8.103, 11.699], [7.192, 12.326, 13.267], [1.537, 3.287, 13.664], [2.574, 6.93, 8.568], [5.336, 9.181, 0.634], [13.135, 6.663, 5.349], [13.676, 10.227, 3.192], [13.147, 1.924, 11.612], [11.329, 8.119, 8.971], [6.952, 3.104, 0.166], [13.536, 5.834, 10.66], [5.329, 5.1, 11.057], [2.234, 8.882, 5.416], [4.011, 12.888, 7.532]]}}, "run_times": ["melt and quench on a learned NEP in LAMMPS, and an anneal on PET-MAD-S 1.6, 6 runs (100 atoms): 1,675 to 1,736 s each on 4 vCPUs (AMD EPYC).", "r²SCAN+rVV10 relaxation in VASP, 6 runs (100 atoms): 308 to 1,098 s each on 16 vCPUs (AMD EPYC, Intel Xeon).", "r²SCAN response to a field in VASP, 3 runs (100 atoms): 1,022 to 1,835 s each on 16 vCPUs (AMD EPYC, Intel Xeon).", "r²SCAN+rVV10 force constants in VASP, 3 runs (100 atoms): 373 to 433 s each on 16 vCPUs (AMD EPYC).", "r²SCAN+rVV10 elastic constants in VASP, 6 runs (100 atoms): 859 to 1,997 s each on 16 vCPUs (AMD EPYC, Intel Xeon).", "HSE06 levels in VASP, 4 runs (100 atoms): 149 to 229 s each on 16 vCPUs (AMD EPYC).", "r²SCAN optical spectrum in VASP, 4 runs (100 atoms): 409 to 986 s each on 16 vCPUs (AMD EPYC, Intel Xeon).", "r²SCAN response to a field in VASP, with no result: 3,885 s on 16 vCPUs (Intel Xeon)."]}